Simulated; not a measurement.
{"formula": "PbNiTeO6", "space_group": "P-31c", "property": "effective masses", "method": {"name": "r²SCAN+U without spin–orbit coupling or phonons, as the bare bands' conductivity masses, averaged over each edge's carriers at 300 K", "program": "The DFT code and BoltzTraP2 26.3.1"}, "notes": ["A carrier's mass is the harmonic mean over directions.", "The distance to the next band is the least at one k-point, among the states within 0.1 eV of the edge.", "Spin–orbit coupling on its heavy atoms can change the masses markedly.", "The moments are held in their order, which a real crystal may have lost at 300 K. Another order, even of nearly the same energy, can halve or double a heavy mass.", "These masses can depend strongly on the U, and with the same U two codes differed by a quarter in one of our tests. Real carriers in such a crystal may hop as small polarons, which are left out.", "Coordinates of k are in the reciprocal axes of the conventional cell.", "The remaining notes are on the crystal's structure and ground state.", "In our tests on oxides of divalent Mn or Ni, the gap in r²SCAN with a U was mostly too narrow, by up to 1.8 eV.", "r²SCAN+U can choose the wrong magnetic order, or give one to a crystal that really has none."], "caution": "Some of these results are doubtful; see the notes after them.", "structure": {"cell": {"a": 5.32, "c": 8.768}, "sites": [["Pb", "2c", "1/3", "2/3", 0.25], ["Ni", "2b", 0, 0, 0], ["Te", "2d", "2/3", "1/3", 0.25], ["O", "12i", 0.0334, 0.3608, 0.6269]], "relaxed_in": "r²SCAN+U (U = 2.4 eV on Ni)", "starting_structure": "a calculated one from the Alexandria database"}, "values": {"electron_mass_mₑ": 0.26, "electron_masses_by_direction_mₑ": {"in the ab plane": 0.25, "along c": 0.29}, "electron_density_of_states_mass_mₑ": 0.25, "effective_density_of_conduction_states_at_300_K_per_cm3": 3.2e+18, "conduction_bottom_at": "Γ", "distance_to_the_next_conduction_band_of_its_spin_eV": 1.62, "hole_mass_mₑ": 3.9, "hole_masses_by_direction_mₑ": {"in the ab plane": 7.0, "along c": 2.0}, "hole_density_of_states_mass_mₑ": 7.9, "effective_density_of_valence_states_at_300_K_per_cm3": 5.6e+20, "valence_top_at": "near k = (0.65, −0.3, 0.34)", "distance_to_the_next_valence_band_of_its_spin_eV": 0.05}, "ground_state": {"method": "r²SCAN+U", "program": "dft", "energy_above_hull_meV_per_atom": 86, "magnetic_order": "antiferromagnetic"}, "notes_on_the_results": {"notes": ["The gap of these bands, 1.27 eV, is well under HSE06's, 2.34, but HSE06 can overstate the gaps of such compounds, so either may be the nearer."], "on_the_method": {"known_error": "We have no test on magnets or on bands as narrow as its holes', whose masses depend strongly on the functional and the U, and whose real carriers often hop as small polarons."}}, "run_times": {"this_property": ["r²SCAN+U single point with band energies, 6 runs (18 atoms, 245 k-points, spin-polarised): from 11 s (bands at 1 k-point) to 93 s (bands at 320 k-points) on 16 vCPUs (Intel Xeon), summing to 4.3 min.", "BoltzTraP2, band interpolation and Boltzmann transport (18 atoms, 12 bands, 526 irreducible k-points): 14 s on 4 vCPUs (AMD EPYC).", "Together these used 69 vCPU-minutes."]}}